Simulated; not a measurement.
{"material": "amorphous SiO₂/largely crystalline HfO₂ with an oxide layer of 75% La and 25% Dy", "family": "dipole layers between amorphous silica and largely crystalline hafnia", "design": {"dopant": "La", "codopant": "Dy", "share": 25}, "added_cations_1e14_per_cm2": {"Dy": 1.81, "La": 5.44}, "method": "Learned potentials made this structure. NEP89 quenched the two films, and PET-MAD relaxed them, and then, with every mass set to 25 u, melted the middle of the stack at 5000 K, held it at 3200 K for 4.5 ps, cooled it to 1400 K in 9 ps and then to 100 K, and relaxed it. r²SCAN in our DFT code at 500 eV (PAW, Γ point, dipole correction) then relaxed it for up to 12 steps, towards 0.12 eV/Å. Atoms tagged 0 stayed where the potentials put them, and those tagged 2 moved as one body. The undoped stacks' and crystalline oxides' values were calculated beforehand in our DFT code, with the same PAW files. A threshold shift is the vacuum step of a blank, which is the same stack with a layer of HfO₂, less this stack's. The learned potential is poor for open 4f shells, so it melted Y in place of Dy, and only the DFT relaxation tells the two apart. There Dy is trivalent, with its 4f electrons held in the core, so their levels are left out of the gap.", "check_against_measurements": "This method missed its check: for six elements, differences between mean shifts were 0.32 V off, where 0.25 was allowed and predicting no change gives 0.44. That supports a large change's direction, and not its size. The other quantities are unchecked. Measured with Dy alone, in other stacks: about −0.25 V from a 1 nm cap, of which an unknown share reached the interface (Van Elshocht et al., Journal of Vacuum Science and Technology B 27, 209, 2009).", "limits": "There is no silicon channel, gate metal or fixed charge, and the layer was put at the interface by hand. The potentials have no explicit long-range electrostatics. PET-MAD's energies favour large dipoles more than r²SCAN's do, so it probably exaggerates differences between layers. The slab's free faces can set its gap. The melt's height is fixed by an assumed volume for each oxide, which the added thickness mostly repeats.", "note": "This is one small glass. Its step scatters from glass to glass by 0.6 to 1.2 V, depending on the layer, so only the mean of many is a prediction. A state's shares are as our DFT code divides it among the atoms, and another division would give other shares.", "caution": "Some of these results are doubtful; see the notes after them.", "zero_of_the_shifts": "The blank only adds HfO₂ to HfO₂, which should shift nothing, yet its vacuum step lies 0.26 ± 0.05 V from that of the stack with no layer, for an unknown cause. So the zero of these shifts is unsure by about that much, and those from the blank were mostly more negative than the measured ones.", "threshold_shift_of_all_cells_V": {"mean": -0.62, "standard_error": 0.06, "cells": 127, "mean_from_the_stack_with_no_layer": -0.359}, "r2SCAN": {"vacuum_step_hafnia_less_silica_eV": -1.115, "slab_gap_eV": 4.048, "highest_filled_state_shares": {"Si": 0.0, "O": 0.93, "Hf": 0.02, "La": 0.04, "Dy": 0.01}, "lowest_empty_state_shares": {"Si": 0.04, "O": 0.56, "Hf": 0.1, "La": 0.3, "Dy": 0.01}, "threshold_shift_V": -0.501, "largest_force_left_eV_per_angstrom": 0.118, "dopants": {"Dy": {"effective_coordination_number": 5.29, "oxygen_bond_angstrom": 2.233, "share_of_its_oxygens_on_Si": 0.4, "share_of_its_oxygens_on_Hf": 0.4}, "La": {"effective_coordination_number": 4.91, "oxygen_bond_angstrom": 2.402, "share_of_its_oxygens_on_Si": 0.3, "share_of_its_oxygens_on_Hf": 0.5}}, "Si_O_Si_bridges": 45, "oxygens_on_one_Si": 6, "O_O_bonds": 0}, "structure_from_the_learned_potentials": {"cell_angstrom": [10.5, 10.5, 29.0], "elements": "Si O Si O O O O O O Si O O O O Si Si O Si O Si O O O O Si O Si Si O O Si O O Si Si Si O O O Si O Si O O O Si Si Si Si O O O O O O O O O O O Si Si O O Si O O Si O O O O Hf O O O O O O O O O O O Hf Hf Hf O Hf O O O O O Hf Hf O O Hf O Hf O O O Hf O O O O Hf Hf O O Hf O O O O Hf Hf O O Hf Hf O O Hf O O Hf O O O Hf Hf O O O Hf O Hf O Hf O O La O O O La La La O La O O O O O O Dy La O Dy", "tags": "11101010110010101110000110000110000010011010110111100110111000100001110011112122211211121222111221212222121122212221211121121112211112211221222211111111111111111111", "positions_angstrom": [[4.808, 9.896, 11.51], [10.305, 0.879, 10.102], [0.712, 5.447, 12.817], [9.895, 1.526, 6.066], [5.922, 3.483, 18.084], [2.95, 8.216, 5.344], [2.3, 5.667, 13.1], [3.954, 6.67, 8.768], [8.029, 4.204, 12.82], [9.814, 0.879, 11.654], [7.539, 0.433, 5.297], [5.524, 9.154, 5.268], [2.015, 7.849, 11.264], [8.316, 4.594, 7.709], [7.822, 9.389, 11.274], [4.426, 3.384, 8.591], [5.953, 2.685, 12.283], [7.262, 4.375, 8.941], [1.716, 2.495, 10.422], [0.412, 2.685, 6.608], [1.203, 8.597, 7.255], [1.874, 0.763, 8.233], [1.94, 2.366, 6.192], [7.498, 5.658, 9.868], [6.717, 6.883, 10.506], [10.326, 4.081, 6.044], [7.068, 9.426, 5.739], [8.041, 10.284, 8.338], [0.317, 2.795, 8.237], [6.236, 7.724, 9.174], [1.608, 2.569, 12.039], [9.375, 7.399, 7.289], [2.1, 6.208, 6.838], [9.219, 7.242, 5.672], [4.06, 9.236, 5.998], [2.875, 1.327, 7.043], [0.773, 3.184, 19.912], [3.12, 4.274, 8.263], [8.546, 5.795, 5.346], [7.524, 3.128, 11.776], [6.415, 9.818, 12.012], [1.636, 7.568, 6.065], [7.88, 7.807, 11.205], [5.764, 4.244, 8.238], [7.454, 3.227, 10.117], [4.533, 2.394, 11.536], [8.265, 1.59, 6.174], [4.7, 8.099, 8.894], [0.905, 7.061, 10.46], [4.436, 3.258, 10.201], [7.684, 10.18, 9.878], [0.289, 7.352, 5.139], [3.415, 0.221, 5.999], [0.074, 6.115, 11.501], [4.025, 9.457, 12.83], [9.588, 9.929, 8.002], [5.526, 6.576, 11.513], [4.364, 8.958, 10.258], [9.144, 9.931, 12.082], [7.849, 1.303, 7.753], [10.303, 8.498, 8.052], [2.657, 5.803, 8.312], [1.49, 5.98, 9.388], [7.112, 9.356, 7.371], [8.732, 4.411, 6.165], [4.313, 8.902, 7.549], [8.168, 8.371, 5.137], [0.932, 1.688, 9.237], [0.703, 3.769, 12.669], [10.446, 8.066, 9.602], [4.19, 2.051, 7.689], [7.878, 3.098, 5.672], [4.44, 9.986, 18.438], [7.604, 4.661, 16.291], [7.072, 7.843, 15.179], [0.886, 9.316, 16.334], [0.761, 4.247, 23.862], [2.566, 0.505, 18.171], [4.263, 4.247, 23.862], [0.762, 9.496, 23.862], [9.514, 1.838, 21.853], [4.274, 0.676, 20.189], [6.158, 8.706, 18.111], [7.763, 9.495, 23.862], [7.808, 10.01, 18.424], [4.213, 4.662, 18.485], [6.096, 7.389, 19.754], [4.264, 9.495, 23.862], [2.517, 7.198, 19.778], [6.014, 9.813, 22.042], [6.011, 1.84, 21.853], [9.514, 9.812, 22.042], [9.563, 0.795, 18.218], [5.98, 6.081, 18.22], [0.718, 4.583, 18.374], [2.512, 8.345, 23.433], [4.26, 7.055, 23.8], [4.258, 3.188, 19.964], [9.514, 3.096, 23.435], [0.73, 5.954, 20.148], [4.263, 5.68, 22.332], [7.765, 4.246, 23.863], [7.765, 7.054, 23.803], [4.264, 1.806, 23.809], [9.518, 7.33, 19.708], [2.513, 4.565, 22.044], [4.861, 0.765, 15.281], [8.107, 9.893, 16.402], [9.514, 4.56, 22.04], [6.013, 3.095, 23.436], [9.514, 8.345, 23.433], [7.766, 0.733, 20.169], [0.763, 7.054, 23.806], [4.264, 0.433, 22.337], [2.507, 7.091, 21.848], [4.241, 5.907, 20.177], [0.764, 1.805, 23.808], [3.19, 2.597, 12.517], [7.751, 4.699, 18.346], [0.665, 10.022, 18.211], [2.515, 1.843, 21.854], [1.008, 8.47, 19.503], [9.498, 2.124, 19.742], [2.513, 3.097, 23.437], [0.792, 0.682, 20.164], [2.48, 6.069, 18.109], [2.499, 2.007, 19.703], [6.014, 4.563, 22.044], [6.014, 7.088, 21.85], [6.01, 2.124, 19.748], [4.363, 5.013, 16.343], [9.449, 3.533, 18.197], [9.454, 8.715, 18.189], [7.764, 0.43, 22.335], [0.763, 5.682, 22.332], [9.441, 6.124, 18.073], [7.789, 5.98, 20.125], [7.763, 1.804, 23.804], [0.765, 0.433, 22.336], [4.172, 8.436, 19.73], [7.765, 5.68, 22.333], [9.516, 7.088, 21.85], [6.013, 8.346, 23.432], [2.514, 9.817, 22.045], [7.58, 2.032, 15.004], [9.179, 3.784, 14.889], [2.542, 3.472, 18.176], [4.503, 0.878, 11.022], [0.683, 1.257, 12.517], [9.173, 7.837, 16.02], [5.741, 3.018, 15.731], [6.848, 10.38, 14.608], [3.718, 7.506, 14.69], [2.293, 5.758, 15.525], [10.438, 5.885, 14.171], [3.87, 8.873, 16.886], [0.654, 4.464, 16.376], [7.698, 3.26, 19.9], [6.036, 0.78, 18.184], [8.58, 1.86, 11.967], [3.7, 7.236, 12.432], [2.985, 9.813, 15.082], [7.797, 8.514, 19.989], [5.374, 7.234, 16.298]]}, "structure_after_r2SCAN": {"cell_angstrom": [10.5, 10.5, 29.0], "elements": "Si O Si O O O O O O Si O O O O Si Si O Si O Si O O O O Si O Si Si O O Si O O Si Si Si O O O Si O Si O O O Si Si Si Si O O O O O O O O O O O Si Si O O Si O O Si O O O O Hf O O O O O O O O O O O Hf Hf Hf O Hf O O O O O Hf Hf O O Hf O Hf O O O Hf O O O O Hf Hf O O Hf O O O O Hf Hf O O Hf Hf O O Hf O O Hf O O O Hf Hf O O O Hf O Hf O Hf O O La O O O La La La O La O O O O O O Dy La O Dy", "tags": "11101010110010101110000110000110000010011010110111100110111000100001110011112122211211121222111221212222121122212221211121121112211112211221222211111111111111111111", "positions_angstrom": [[4.806, 9.837, 11.48], [10.31, 0.839, 10.065], [0.681, 5.348, 12.7], [9.895, 1.526, 6.066], [6.09, 2.957, 17.665], [2.95, 8.216, 5.344], [2.272, 5.556, 12.887], [3.954, 6.67, 8.768], [7.964, 4.099, 12.835], [9.816, 0.824, 11.611], [7.539, 0.433, 5.297], [5.524, 9.154, 5.268], [1.947, 7.855, 11.243], [8.316, 4.594, 7.709], [7.805, 9.366, 11.243], [4.426, 3.384, 8.591], [5.927, 2.59, 12.264], [7.268, 4.349, 8.935], [1.737, 2.447, 10.393], [0.412, 2.685, 6.608], [1.203, 8.597, 7.255], [1.874, 0.763, 8.233], [1.94, 2.366, 6.192], [7.607, 5.613, 9.851], [6.766, 6.819, 10.439], [10.326, 4.081, 6.044], [7.068, 9.426, 5.739], [8.041, 10.284, 8.338], [0.317, 2.795, 8.237], [6.285, 7.636, 9.085], [1.601, 2.492, 12.001], [9.375, 7.399, 7.289], [2.1, 6.208, 6.838], [9.219, 7.242, 5.672], [4.06, 9.236, 5.998], [2.875, 1.327, 7.043], [0.934, 2.628, 19.54], [3.12, 4.274, 8.263], [8.546, 5.795, 5.346], [7.504, 3.056, 11.744], [6.402, 9.792, 11.988], [1.636, 7.568, 6.065], [7.866, 7.789, 11.17], [5.764, 4.244, 8.238], [7.397, 3.185, 10.097], [4.506, 2.324, 11.502], [8.265, 1.59, 6.174], [4.754, 8.058, 8.851], [0.854, 7.053, 10.442], [4.431, 3.229, 10.198], [7.651, 10.174, 9.864], [0.289, 7.352, 5.139], [3.415, 0.221, 5.999], [0.0, 6.079, 11.442], [3.986, 9.324, 12.735], [9.588, 9.929, 8.002], [5.564, 6.43, 11.389], [4.432, 8.885, 10.225], [9.139, 9.888, 12.039], [7.849, 1.303, 7.753], [10.303, 8.498, 8.052], [2.657, 5.803, 8.312], [1.484, 5.986, 9.378], [7.112, 9.356, 7.371], [8.732, 4.411, 6.165], [4.313, 8.902, 7.549], [8.168, 8.371, 5.137], [0.926, 1.67, 9.218], [0.636, 3.677, 12.559], [10.4, 8.062, 9.594], [4.19, 2.051, 7.689], [7.878, 3.098, 5.672], [4.647, 9.44, 18.136], [7.78, 4.401, 15.959], [7.146, 7.497, 14.821], [1.109, 8.682, 16.043], [0.95, 3.687, 23.5], [2.754, -0.056, 17.791], [4.451, 3.688, 23.5], [0.951, 8.936, 23.501], [9.703, 1.278, 21.491], [4.446, 0.139, 19.833], [6.366, 8.151, 17.757], [7.951, 8.935, 23.5], [8.016, 9.45, 18.141], [4.38, 4.12, 18.11], [6.28, 6.837, 19.406], [4.452, 8.936, 23.5], [2.716, 6.649, 19.455], [6.202, 9.253, 21.681], [6.2, 1.28, 21.491], [9.702, 9.253, 21.68], [9.771, 0.231, 17.9], [6.139, 5.543, 17.886], [0.893, 4.03, 18.013], [2.7, 7.786, 23.071], [4.448, 6.496, 23.438], [4.45, 2.646, 19.59], [9.702, 2.536, 23.073], [0.921, 5.392, 19.806], [4.452, 5.121, 21.97], [7.953, 3.686, 23.501], [7.954, 6.494, 23.441], [4.453, 1.246, 23.447], [9.72, 6.76, 19.369], [2.701, 4.005, 21.682], [4.917, 0.569, 15.131], [8.36, 9.42, 16.132], [9.702, 4.0, 21.678], [6.202, 2.536, 23.074], [9.702, 7.785, 23.072], [7.971, 0.198, 19.83], [0.951, 6.494, 23.444], [4.453, -0.126, 21.975], [2.696, 6.532, 21.487], [4.412, 5.342, 19.817], [0.952, 1.245, 23.446], [3.176, 2.536, 12.494], [7.912, 4.179, 18.001], [0.845, 9.44, 17.912], [2.703, 1.283, 21.492], [1.215, 7.918, 19.197], [9.67, 1.587, 19.376], [2.701, 2.538, 23.075], [0.998, 0.122, 19.806], [2.62, 5.526, 17.798], [2.68, 1.457, 19.332], [6.203, 4.003, 21.682], [6.202, 6.529, 21.489], [6.191, 1.594, 19.365], [4.444, 4.651, 15.984], [9.61, 2.972, 17.77], [9.652, 8.156, 17.887], [7.953, -0.129, 21.973], [0.951, 5.123, 21.971], [9.659, 5.551, 17.753], [7.975, 5.423, 19.761], [7.952, 1.244, 23.443], [0.953, -0.127, 21.974], [4.374, 7.883, 19.406], [7.954, 5.12, 21.971], [9.705, 6.528, 21.489], [6.201, 7.786, 23.07], [2.703, 9.257, 21.683], [7.726, 1.683, 14.784], [9.38, 3.362, 14.728], [2.716, 2.91, 17.828], [4.463, 0.812, 10.985], [0.68, 1.186, 12.486], [9.224, 7.266, 15.657], [5.842, 2.818, 15.177], [6.913, 10.017, 14.597], [3.918, 7.174, 14.387], [2.349, 5.684, 15.352], [10.463, 5.746, 14.093], [4.048, 8.323, 16.61], [0.917, 3.998, 16.006], [7.872, 2.72, 19.523], [6.252, 0.197, 17.866], [8.596, 1.822, 11.878], [3.713, 7.092, 12.225], [3.097, 9.552, 14.97], [7.981, 7.952, 19.674], [5.534, 6.746, 15.95]]}, "notes_on_the_results": {"known_limit": "Where our DFT code holds a lanthanide's 4f shell in the core, it uses pslibrary's PAW files with an added f projector. That projector was set by agreement with VASP, so a repeat in VASP isn't wholly independent. "}, "run_times": ["melt and quench of 2 cells with the learned potential PET-MAD, 64 runs (164 atoms): 2,838 to 6,521 s each on 4 vCPUs (AMD EPYC, Intel Xeon).", "r²SCAN relaxation in our DFT code, 127 runs (164 atoms): 148 to 838 s each on 16 vCPUs (AMD EPYC, Intel Xeon).", "HSE06 single point in our DFT code, 4 runs (164 atoms): 502 to 893 s each on 16 vCPUs (AMD EPYC, Intel Xeon)."]}